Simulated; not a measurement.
{"formula": "Sr2HgBi2", "space_group": "Cmc2_1", "property": "optical response and colour of a metal", "method": {"name": "r²SCAN+rVV10", "program": "dft", "known_error": "In our tests on 21 metals, its reflectance near 633 nm missed the measured one by 4 percentage points in the median, but by 19 to 28 in copper, TiN and AuAl₂, and in an earlier test by 38 in VN."}, "notes": ["The spectrum is that of independent particles, without local fields or spin–orbit coupling. The free electrons' damping isn't calculated, but taken as 0.1 eV. The transitions between bands are smeared by 0.1 eV, and their lifetimes, which would smooth peaks and dips, are left out.", "A reflectance is a flat surface's at normal incidence, and the colour is that of its mirror reflection in daylight. They and ε are means over polarisations. The film is free-standing and has that mean ε, and the sunlight is AM1.5G. The sphere is far smaller than the wavelength, and a value for a range is a mean over photon energy."], "caution": "Some of these results are doubtful; see the notes after them.", "structure": {"cell": {"a": 4.871, "b": 18.165, "c": 7.813}, "sites": [["Sr", "4a", 0, 0.0197, 0], ["Sr", "4a", 0, 0.2038, 0.3303], ["Hg", "4a", 0, 0.4089, 0.1667], ["Bi", "4a", 0, 0.1728, 0.77], ["Bi", "4a", 0, 0.4273, 0.7773]], "relaxed_in": "r²SCAN+rVV10", "starting_structure": "a calculated one, made by putting other elements into a structure from the Materials Project or the Crystallography Open Database and relaxing it with the learned potential PET-OMat"}, "values": {"unscreened_plasma_energy_of_free_electrons_eV": null, "polarisation_of_plasmon_and_onset": "none, as they are those of the mean ε", "lowest_plasmon_eV": null, "interband_onset_eV": null, "reflectance_percent": {"450 nm": 46, "550 nm": 48, "633 nm": 46, "650 nm": 45}, "permittivity_at_633_nm": {"ε1": 19, "ε2": 15}, "interband_ε2": {"0.5 eV": 4.4, "0.75 eV": 4.7, "1 eV": 5.1, "1.25 eV": 5.9, "1.5 eV": 7.8, "2 eV": 17, "3 eV": 16, "5 eV": 5.0}, "colour_CIELAB": {"L*": 74, "a*": 0, "b*": 1, "C*": 1}, "sunlight_absorbed_by_an_opaque_piece_percent": 57, "daylight_through_a_10_nm_film_percent": 23, "width_of_hyperbolic_range_eV": 0.0, "absorption_of_a_small_sphere_in_water_um2_per_um3": {"400 to 700 nm": 10, "700 to 1350 nm": 2.1}, "mean_interband_ε2_from_800_to_2500_nm": 5.5}, "ground_state": {"method": "r²SCAN+rVV10", "program": "dft", "energy_above_hull_meV_per_atom": 11, "magnetic_order": "none"}, "notes_on_the_results": {"notes": ["In this method it is a semimetal, whose few free carriers depend on how the Fermi level is smeared. Their plasma energy comes out about 0.2 eV, which is too rough to count as a value, and the plasmon gets none either.", "Up to 8 eV, the mean ε₂ of the transitions between bands has a local peak of 19 at 2.2 eV. It is already over 1 at 0.3 eV, the lowest energy that is looked at, so no onset is given.", "At 633 nm, depending on the polarisation, it reflects 48% along a, 44% along b and 48% along c, a contrast of 4 points.", "The absorption of a small sphere of it in water has no strong, clear peak between 0.5 and 5 eV, but rises to 104 μm² per μm³ by 5 eV. The sphere's plasmon needs ε₁ near −3.5 and a small ε₂.", "From 2.94 eV to 3.72 eV, ε₁ is negative for one polarisation and positive for another. But to count as hyperbolic it has to be larger in size than ε₂ in both, and no such range is 0.05 eV wide. Within that stretch it comes nearest at 3.16 eV, where ε is 1.4 + 14i along a, −1.9 + 15i along b and 2.2 + 15i along c.", "The remaining notes are on the crystal's structure and ground state.", "The ground state's bands, in r²SCAN+rVV10, touch or overlap only slightly, and that functional can close a real gap.", "Spin–orbit coupling takes the ground state's density of states at the Fermi level from 0.00 to 0.03 per eV per atom."]}, "run_times": {"this_property": ["r²SCAN+rVV10 single point with independent-particle optics (10 atoms, 162 k-points, 183 bands, k·p interpolation between the k-points): 4.6 min on 4 vCPUs (Intel Xeon)."]}}